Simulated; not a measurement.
{"formula": "CoTi6N3", "space_group": "P2_1/m", "property": "electric field gradients and quadrupole couplings", "method": {"name": "r²SCAN", "program": "dft", "known_error": "In our tests on 74 crystals, none a known magnet or with a U, 83 quadrupole couplings lay typically 10% from the measured ones, but small ones can be far off, and in four salts with nearly degenerate d orbitals Fe's Mössbauer splittings were mostly 1.6 to 3 times too large."}, "notes": ["The gradients are for atoms at rest. Vzz is the tensor's principal value of largest size. A coupling is the size of eQVzz/h, for the isotope's tabulated quadrupole moment Q (Stone, IAEA, INDC(NDS)-0833, 2021). A site's number counts its element's sites in the structure's order.", "The gradients are those of the magnetic state, whose order, uneven filling of the orbitals or slight distortion can give a site a gradient or an asymmetry that the structure's symmetry forbids. Where it makes a site's atoms differ, the largest is given. An NQR line leaves out the hyperfine field of that order, which would split it.", "The remaining notes are on the crystal's structure and ground state.", "r²SCAN can give a metal moments that are too large, or that the real one lacks, and can choose the wrong order."], "caution": "Some of these results are doubtful; see the notes after them.", "structure": {"cell": {"a": 9.007, "b": 2.991, "c": 9.478, "beta": 110.4}, "sites": [["Co", "2e", 0.1261, 0.25, 0.3876], ["Ti", "2e", 0.0345, 0.25, 0.8679], ["Ti", "2e", 0.268, 0.25, 0.1631], ["Ti", "2e", 0.4317, 0.25, 0.7215], ["Ti", "2e", 0.6468, 0.25, 0.5608], ["Ti", "2e", 0.6585, 0.25, 0.0612], ["Ti", "2e", 0.8662, 0.25, 0.3718], ["N", "2e", 0.2298, 0.25, 0.7833], ["N", "2e", 0.4637, 0.25, 0.3574], ["N", "2e", 0.8524, 0.25, 0.9798]], "relaxed_in": "r²SCAN", "starting_structure": "a calculated one from the Alexandria database"}, "values": {"sites": {"Co": {"Vzz_1e21_V_per_m2": -4.73, "asymmetry": 0.71, "Vzz_axis": "along c", "isotope": "59Co", "quadrupole_coupling_size_MHz": 48.0, "highest_NQR_line_MHz": 9.74}, "Ti1": {"Vzz_1e21_V_per_m2": 2.82, "asymmetry": 0.19, "isotope": "49Ti", "quadrupole_coupling_size_MHz": 16.9, "highest_NQR_line_MHz": 3.6}, "Ti2": {"Vzz_1e21_V_per_m2": 6.21, "asymmetry": 0.62, "isotope": "49Ti", "quadrupole_coupling_size_MHz": 37.1, "highest_NQR_line_MHz": 7.64}, "Ti3": {"Vzz_1e21_V_per_m2": 4.5, "asymmetry": 0.85, "isotope": "49Ti", "quadrupole_coupling_size_MHz": 26.9, "highest_NQR_line_MHz": 5.32}, "Ti4": {"Vzz_1e21_V_per_m2": -1.42, "asymmetry": 0.96, "isotope": "49Ti", "quadrupole_coupling_size_MHz": 8.47, "highest_NQR_line_MHz": 1.63}, "Ti5": {"Vzz_1e21_V_per_m2": 3.33, "asymmetry": 0.25, "isotope": "49Ti", "quadrupole_coupling_size_MHz": 19.9, "highest_NQR_line_MHz": 4.23}, "Ti6": {"Vzz_1e21_V_per_m2": 3.57, "asymmetry": 0.59, "isotope": "49Ti", "quadrupole_coupling_size_MHz": 21.3, "highest_NQR_line_MHz": 4.4}, "N1": {"Vzz_1e21_V_per_m2": 0.5, "asymmetry": 0.76, "isotope": "14N", "quadrupole_coupling_size_MHz": 0.246, "highest_NQR_line_MHz": 0.232}, "N2": {"Vzz_1e21_V_per_m2": 0.41, "asymmetry": 0.51, "isotope": "14N", "quadrupole_coupling_size_MHz": 0.202, "highest_NQR_line_MHz": 0.177}, "N3": {"Vzz_1e21_V_per_m2": 1.3, "asymmetry": 0.41, "isotope": "14N", "quadrupole_coupling_size_MHz": 0.641, "highest_NQR_line_MHz": 0.546}}}, "ground_state": {"method": "r²SCAN", "program": "dft", "energy_above_hull_meV_per_atom": 91, "magnetic_order": "antiferromagnetic"}, "notes_on_the_results": {"notes": ["By Löwdin's projections, Co's d orbitals hold 7.86 electrons, and dxy + dx²−y² − (dxz + dyz)/2 − dz² is −0.02, with z along the axis of Vzz. These counts move charge from anions to cations, so they compare only between sites with like neighbours, and to about 0.03 electron. A positive imbalance makes Vzz more positive, but uneven p orbitals, which aren't counted, often outweigh it.", "At Ti1, Ti2, Ti3, Ti4, Ti5, Ti6, N1, N2 and N3, a coarser mesh of k-points may change the gradient by up to a quarter, or by 0.04 × 10²¹ V/m² where it is small.", "Where the asymmetry is near 1, Vzz's sign and axis say little."]}, "run_times": {"this_property": ["r²SCAN single point with electric field gradients, 2 runs (20 atoms, spin-polarised): 5.1 min (390 k-points) and 8.8 min (770 k-points) on 16 vCPUs (Intel Xeon).", "r²SCAN single point (20 atoms, 390 k-points, spin-polarised): 2.7 min on 16 vCPUs (AMD EPYC).", "Together these used 4.4 vCPU-hours."]}}